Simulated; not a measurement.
{"formula": "Sr3Pd2Sb4", "space_group": "C2/m", "property": "Bader charges", "method": {"name": "r²SCAN+rVV10, with Bader's analysis of the density", "program": "our DFT code", "known_error": "In our tests on over 100 crystals, our DFT code's and VASP's mean charges of an element differed by 0.01 e in the median, and by about 0.3 e at most, in perchlorates, where our DFT code's match a calculation with all the electrons."}, "notes": ["Sites are numbered by element in the order of the structure's list, and are given only where an element's atoms differ by 0.05 e or more.", "A Bader charge is not an oxidation state: in a salt it's usually smaller, and in an alloy it also counts how the atoms share the space.", "Our own script averages the atoms' charges, and gives any maximum of the density on a bond between two like atoms of a non-metal or metalloid to those atoms.", "Electrons between the atoms, as in an electride, count as an atom's unless the density has a maximum there.", "The values leave out spin–orbit coupling."], "values": {"mean_charges_e": {"Sr": 1.37, "Pd": -0.61, "Sb": -0.72}, "charges_of_unlike_sites_e": {"Sb1": -0.59, "Sb2": -0.85}, "mean_basin_volumes_Å3": {"Sr": 19.9, "Pd": 22.1, "Sb": 35.0}}, "structure": {"cell": {"a": 11.882, "b": 4.703, "c": 8.979, "beta": 103.36}, "sites": [["Sr", "2a", 0, 0, 0], ["Sr", "4i", 0.3813, 0, 0.3036], ["Pd", "4i", 0.296, 0, 0.6073], ["Sb", "4i", 0.0901, 0, 0.3938], ["Sb", "4i", 0.2909, 0, 0.912]], "relaxed_in": "r²SCAN+rVV10", "starting_structure": "a calculated one from the Alexandria database"}, "ground_state": {"method": "r²SCAN+rVV10", "program": "our DFT code", "energy_above_hull_meV_per_atom": 56, "magnetic_order": "none"}, "notes_on_the_results": {"notes": ["The remaining notes are on the crystal's structure and ground state.", "Another structure of this formula, one from Alexandria in space group C2/m too but with its atoms arranged differently, lies 20 meV per atom below the crystal."]}, "run_times": {"this_property": ["Our DFT code, r²SCAN+rVV10 single point with Bader charges (9 atoms, 432 k-points): 13 s on 16 vCPUs (AMD EPYC)."]}}